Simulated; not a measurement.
{"formula": "TbBr3", "space_group": "P6_3/mmc", "property": "band gap", "method": {"name": "HSE06, without phonons or spin–orbit coupling", "program": "our DFT code", "known_error": "In our tests on six semiconductors with 4f electrons in the core, HSE06's gap was narrower than the measured one, mostly an edge of absorption, by 0.35 eV on average and by up to 0.6."}, "notes": ["Real 4f levels can lie within the gap, and absorb light below it.", "The remaining notes are on the crystal's structure and ground state.", "Tb is calculated as trivalent, with its 4f electrons held in the core, so their moment and levels are left out. Its PAW file is pslibrary's, regenerated with an added f projector that was set by agreement with VASP."], "structure": {"cell": {"a": 9.625, "c": 3.748}, "sites": [["Tb", "2c", "1/3", "2/3", 0.25], ["Br", "6h", 0.7931, 0.5862, 0.25]], "relaxed_in": "r²SCAN+rVV10", "starting_structure": "a calculated one from the Materials Project"}, "values": {"band_gap_eV": 3.64, "gap_type": "direct", "valence_top_at": "Γ", "conduction_bottom_at": "Γ", "least_direct_gap_eV": 3.64}, "ground_state": {"method": "r²SCAN+rVV10", "program": "our DFT code", "energy_above_hull_meV_per_atom": 106, "band_gap_eV": 2.91, "magnetic_order_without_4f_moments": "none"}, "notes_on_the_results": {"notes": ["The remaining notes are on the crystal's structure and ground state.", "The crystal lies 106 meV per atom above another structure of this formula, one built by analogy with a form of SmBr₃, in space group Cmcm."]}, "run_times": {"this_property": ["Our DFT code, HSE06 single point with band energies (8 atoms, 54 k-points, bands at 2 k-points): 59 s on 16 vCPUs (Intel Xeon)."]}}